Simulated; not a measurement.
{"formula": "Mg2V2O7", "space_group": "P-1", "property": "point defect", "of": {"defect": "Eu on Mg's site", "site": ["Mg", "2i", 0.0738, 0.2869, 0.5832]}, "method": {"name": "HSE06 supercell at one k-point, with the atoms relaxed from where r²SCAN left them after a search in PBEsol, and corrected for its size", "program": "VASP 6.6.1, with our DFT code for the band gap and the permittivities, and pydefect 0.10.1 for the correction", "known_error": "Levels of a 4f shell weren't checked against measurement, but in r²SCAN Eu's lay 1.1 and 2.9 eV nearer the valence band, in two crystals, than an empirical model of spectra puts them; those tests had no relaxation in the hybrid."}, "notes": ["The remaining notes are on the crystal's structure and ground state.", "A real form can lie above another if it is made at high pressure or temperature. DFT can also misrank two forms, as r²SCAN puts rutile above anatase, and hcp Co above bcc.", "In our tests on thirteen oxides of pentavalent V, the gap in r²SCAN was from 13% narrower than the measured one to 30% wider, and more often wider."], "caution": "Some of these results are doubtful; see the notes after them.", "values": {"stable_charges": null, "transition_levels": null}, "structure": {"cell": {"a": 4.93, "b": 5.407, "c": 10.593, "alpha": 101.01, "beta": 102.38, "gamma": 98.56}, "sites": [["Mg", "2i", 0.012, 0.2896, 0.084], ["Mg", "2i", 0.0738, 0.2869, 0.5832], ["V", "2i", 0.3575, 0.2905, 0.8634], ["V", "2i", 0.4621, 0.1524, 0.3598], ["O", "2i", 0.1325, 0.4599, 0.7863], ["O", "2i", 0.1925, 0.0784, 0.933], ["O", "2i", 0.2095, 0.0543, 0.4379], ["O", "2i", 0.2642, 0.6147, 0.5402], ["O", "2i", 0.2929, 0.5813, 0.0449], ["O", "2i", 0.317, 0.2636, 0.2345], ["O", "2i", 0.3981, 0.1193, 0.7096]], "relaxed_in": "r²SCAN", "starting_structure": "a measured one from the Crystallography Open Database"}, "ground_state": {"method": "r²SCAN", "program": "our DFT code", "energy_above_hull_meV_per_atom": 9, "magnetic_order": "none"}, "notes_on_the_results": {"notes": ["Charges from +3 to −1 were calculated, in a supercell of 88 atoms whose images lie 10.5 Å apart. There, at one mean-value k-point, away from Γ, VASP relaxed 84 defect structures with PBEsol, and then, with r²SCAN, the best at each charge that the defect held. A relaxation stops, often at its first step in the second functional, once it is predicted to gain under 4 meV more in the first or 8 meV in the second, and that gain is counted. One that runs out of steps may have up to 50 meV left. The size correction (after Kumagai and Oba) uses a static permittivity of 7.6 to 18.7 by axis. Each of two sites of Mg had its own search through the charges. The numbers here are for the site Mg2, on which the defect costs least in r²SCAN, to within 0.05 eV, at a charge of 0.", "VASP then relaxed the perfect cell and three of the defect's structures in HSE06, on the same lattice. The perfect cell's atoms moved by up to 0.02 Å, which gained 0.27 eV, and the defect's structures were given the same moves beforehand. The valence-band top is the perfect cell's highest level, moved by r²SCAN's step from its k-point to the true top. The gap of 4.47 eV is HSE06's by our DFT code on r²SCAN's structure, plus the 0.15 eV by which relaxing widened it at the cell's k-point.", "With r²SCAN, VASP also ran the states that are stable or nearly so in a larger supercell, of 176 atoms whose images lie 13.2 Å apart, but not every run there finished and came to rest. So they all keep the first cell's energies.", "Its levels in HSE06 aren't settled, since not every run finished soundly.", "Counting from the valence-band top, the study from r²SCAN's energies, in HSE06's gap of 4.32 eV on r²SCAN's structure, has (+2/+1) at 0.47 eV; (+1/0) at 2.79 eV.", "These further numbers aren't settled. HSE06 has only a state at a charge of +1, and so no level.", "Each charge's spin was set by Hund's rule. An element's sites are numbered in the order in which the structure lists them.", "The remaining notes are on the crystal's structure and ground state.", "The crystal lies 9 meV per atom above another structure of this formula, a measured one (COD 9009746) in space group P2_1/c."]}, "run_times": {"this_property": ["Our DFT code, r²SCAN single point (22 atoms, 40 k-points): 23 s on 4 vCPUs (Intel Xeon).", "Our DFT code, HSE06 single point with band energies (22 atoms, 24 k-points, bands at 5 k-points): 97 s on 16 vCPUs (AMD EPYC).", "Our DFT code, r²SCAN single point with band energies (22 atoms, 84 k-points, bands at 4 k-points): 7 s on 16 vCPUs (AMD EPYC).", "Our DFT code, r²SCAN DFPT Γ-point phonons, permittivity and Born charges with their ground state (22 atoms, 40 k-points, further k-points of its own for the field's response): 5 s on one H100 GPU.", "pydefect, finite-size charge corrections, 88 runs: 2 to 4 s each on 4 vCPUs, summing to 3.5 min.", "Its runs, timed or not, include those on the perfect crystal, and the semilocal search for the defect's structures."]}}